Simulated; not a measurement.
{"formula": "Cs4ICl3", "space_group": "Cmmm", "property": "refractive index and optical absorption", "method": {"name": "r²SCAN+rVV10 by independent particles, moved to HSE06's gap, without excitons, local fields, phonons or spin–orbit coupling", "program": "dft", "known_error": "In our tests on 54 crystals with direct gaps over 1.2 eV, it missed the refractive index measured below the gap by 3% on average, while Abbe numbers were about a quarter too high, and absorption near the edge was often only half the measured."}, "notes": ["If p, d or f levels of I form a band edge, spin–orbit coupling mixes them, which can brighten a weak or forbidden transition, though not one that parity forbids, and can shrink the spread between polarisations.", "The onsets rest on HSE06's gap, which is too narrow in such halides, and leave out excitons, which lower a real edge and so take back part of that error. In our tests on five, that gap lay from 1.5 eV under the measured edge of absorption to 0.3 above it.", "The remaining notes are on the crystal's structure and ground state.", "The gap of a halide in r²SCAN+rVV10 is typically 25 to 35% too narrow, by our tests.", "With spin–orbit coupling a gap in r²SCAN+rVV10 is usually too narrow, so it needn't be nearer the real one than the gap without."], "caution": "Some of these results are doubtful; see the notes after them.", "structure": {"cell": {"a": 10.066, "b": 14.25, "c": 5.037}, "sites": [["Cs", "4g", 0.2292, 0, 0], ["Cs", "4j", 0, 0.2402, 0.5], ["I", "2c", 0.5, 0, 0.5], ["Cl", "2d", 0, 0, 0.5], ["Cl", "4e", 0.25, 0.25, 0]], "relaxed_in": "r²SCAN+rVV10", "starting_structure": "a calculated one from the Alexandria database"}, "values": {"refractive_index_at_long_wavelengths": 1.62, "electronic_permittivity": 2.62, "refractive_index_at_589_nm": 1.64, "refractive_index_at_589_nm_by_polarisation": {"along a": 1.65, "along b": 1.64, "along c": 1.64}, "birefringence_at_long_wavelengths": 0.003, "birefringence_at_589_nm": 0.003, "abbe_number": 38, "onset_of_direct_absorption_at_1_per_μm_eV": 5.46, "onset_above_band_gap_eV": 0.21, "onset_of_direct_absorption_at_10_per_μm_eV": 5.97, "direct_absorption_at_589_nm_per_μm": 0, "efficiency_of_an_ideal_solar_cell_0.5_μm_thick_by_direct_absorption_percent": 0.0}, "ground_state": {"method": "r²SCAN+rVV10", "program": "dft", "energy_above_hull_meV_per_atom": 58, "magnetic_order": "none"}, "notes_on_the_results": {"notes": ["Every transition is moved up by 0.62 eV, which makes the least direct gap 5.26 eV, as in HSE06. That is also its band gap.", "The transition across r²SCAN+rVV10's least direct gap, at Γ, is weak: its Kane energy 2|p|²/m is 0.76 eV, as a mean over polarisations (0.00 along a, 0.00 along b and 2.3 along c). The first transition at that point whose mean Kane energy is 1 eV or more lies 0.20 eV higher.", "Some polarisation reaches 1 per μm at 5.32 eV, and at 5.49 eV all of them do, a spread of 0.17 eV. By axis, it is first reached at 5.49 eV along a, 5.47 eV along b and 5.32 eV along c.", "Up to 12 eV, the mean ε₂, smoothed by 0.1 eV, has peaks of 2.5 at 7.5 eV, 3.2 at 9.1 eV and 2.3 at 10.4 eV.", "Spin–orbit coupling, which is left out, narrows the least direct gap by 0.25 eV, and may move the onsets by as much."]}, "run_times": {"this_property": ["HSE06 single point (8 atoms, 16 k-points): 10 s on 16 vCPUs (AMD EPYC).", "r²SCAN+rVV10 single point with independent-particle optics (8 atoms, 54 k-points, 97 bands, k·p interpolation between the k-points): 40 s on 4 vCPUs (Intel Xeon).", "r²SCAN+rVV10 single point with independent-particle optics (8 atoms, 54 k-points, 1 k-point for the optics, 31 empty bands): 29 s on 4 vCPUs (Intel Xeon).", "Together these used 7.3 vCPU-minutes."]}}